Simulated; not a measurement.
{"formula": "HgBrF5", "space_group": "C2/c", "property": "orbital make-up of the electronic states", "method": {"name": "r²SCAN+rVV10, with Löwdin's projections of the states", "program": "our DFT code", "known_error": "In our tests on 61 crystals, our DFT code and VASP agreed within 0.05 eV on a centre and 1 point on a share nine times in ten, but another choice of orbitals often changes a share by 10 to 60% of itself, and typically moves a centre by 0.1 eV, or by 0.3 for an early metal's d and 0.7 for a metal's p."}, "notes": ["Our DFT code projects the states on free atoms' orbitals, made orthogonal by Löwdin's method, and our own script averages over energy, so counts and shares are approximate.", "A shell's centre is the mean energy of the middle 80% of its filled states, over all its element's atoms, and its marks are the means around their 10% and 90% points. Its count includes its share of the bonds, so a formally empty shell has one too.", "What a shell has below the lowest energy that is counted, as in the 2s bands of N, O and F, is left out, so its count can be short.", "Energies are from the valence-band top, and states are counted down to −12 eV, or −17 for Hg 5d. A shell may have gaps between its marks, so its centre is a mean and needn't be a level. Weight in a distant band can pull a mark far out, and the centre too.", "The shares of the highest filled and the lowest empty state are means over any states that are degenerate with them. Those within 0.3 eV can differ, since a flatter band nearby can outweigh that state.", "These states are calculated without spin–orbit coupling, which would split Br 4p and Hg 5d.", "The remaining notes are on the crystal's structure and ground state.", "The gap of a halide in r²SCAN+rVV10 is typically 25 to 35% too narrow, by our tests."], "caution": "Some of these results are doubtful; see the notes after them.", "values": {"filled_shells": {"Hg 5d": {"electrons_per_atom": 9.9, "centre_eV": -4.58, "lower_mark_eV": -6.0, "upper_mark_eV": -2.2}, "Br 4p": {"electrons_per_atom": 3.3, "centre_eV": -4.13, "lower_mark_eV": -7.2, "upper_mark_eV": -0.3}, "F 2p": {"electrons_per_atom": 5.5, "centre_eV": -3.29, "lower_mark_eV": -6.3, "upper_mark_eV": -1.6}}, "shares_within_0.3_eV_of_the_valence_band_top_percent": {"Br 4p": 48, "F 2p": 45, "Hg 5d": 6, "the rest": 1}, "shares_within_0.3_eV_of_the_conduction_band_bottom_percent": {"F 2p": 18, "Br 4p": 9, "Hg 5d": 1, "the rest": 73}, "shares_of_the_highest_filled_state_percent": {"F 2p": 46, "Br 4p": 40, "Hg 5d": 12, "the rest": 2}, "shares_of_the_lowest_empty_state_percent": {"F 2p": 14, "Hg 5d": 1, "the rest": 86}}, "structure": {"cell": {"a": 6.313, "b": 7.314, "c": 8.344, "beta": 93.99}, "sites": [["Hg", "4a", 0, 0, 0], ["Br", "4e", 0, 0.4727, 0.25], ["F", "4e", 0, 0.9519, 0.25], ["F", "8f", 0.1395, 0.2879, 0.3751], ["F", "8f", 0.1551, 0.3586, 0.8946]], "relaxed_in": "r²SCAN+rVV10", "starting_structure": "a calculated one from the Alexandria database"}, "ground_state": {"method": "r²SCAN+rVV10", "program": "our DFT code", "energy_above_hull_meV_per_atom": 35, "magnetic_order": "none"}, "notes_on_the_results": {"notes": ["The rest of the states lies in shells that aren't named, such as most elements' outer s, or in no orbital, as between the atoms. At the conduction-band bottom it is so large that the named shells are a poor description. Most metals' empty p shells aren't projected on, so their neighbours' counts and shares take in part of that weight.", "The remaining notes are on the crystal's structure and ground state.", "The crystal's relaxation began in space group P-1 with 14 atoms in the primitive cell, and ended within 0.03 Å of the higher symmetry of space group C2/c."]}, "run_times": {"this_property": ["Our DFT code, r²SCAN+rVV10 single point with density of states (14 atoms, 108 k-points, 1,008-point k-mesh for the density of states): 43 s on 16 vCPUs (Intel Xeon)."]}}